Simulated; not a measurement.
{"formula": "LiBiO3", "space_group": "Pccn", "property": "electric field gradients and quadrupole couplings", "method": {"name": "r²SCAN", "program": "dft", "known_error": "In our tests on 74 crystals, 83 quadrupole couplings of various elements lay typically 10% from the measured ones, and within 25% four times in five, though small ones can be far off."}, "notes": ["The gradients are for atoms at rest. Vzz is the tensor's principal value of largest size. A coupling is the size of eQVzz/h, for the isotope's tabulated quadrupole moment Q (Stone, IAEA, INDC(NDS)-0833, 2021, and for Bi arXiv:2503.19488). A site's number counts its element's sites in the structure's order. The gradients are calculated with harder PAW data than usual, which can change the gradients at elements other than Bi by about a tenth.", "Spin–orbit coupling is left out, which can move the gradients at and beside Bi. In our tests it moved some heavy elements' by next to nothing, and Bi's in Bi₂Se₃ by over half."], "caution": "Some of these results are doubtful; see the notes after them.", "structure": {"cell": {"a": 4.935, "b": 8.858, "c": 10.748}, "sites": [["Li", "8e", -0.0009, 0.2113, 0.0953], ["Bi", "8e", 0.0039, 0.5859, 0.1367], ["O", "4c", 0.25, 0.25, 0.4483], ["O", "4d", 0.25, 0.75, 0.2205], ["O", "8e", 0.1917, 0.5942, 0.958], ["O", "8e", 0.2213, 0.0825, 0.1998]], "relaxed_in": "r²SCAN", "starting_structure": "a calculated one from the Materials Project"}, "values": {"sites": {"Li": {"Vzz_1e21_V_per_m2": -0.09, "asymmetry": 0.7, "isotope": "7Li", "quadrupole_coupling_size_MHz": 0.087, "highest_NQR_line_MHz": 0.047}, "Bi": {"Vzz_1e21_V_per_m2": -8.77, "asymmetry": 0.47, "Vzz_axis": "at 35° to its shortest bond (to O)", "isotope": "209Bi", "quadrupole_coupling_size_MHz": 89.5, "highest_NQR_line_MHz": 14.6}, "O1": {"Vzz_1e21_V_per_m2": 11.3, "asymmetry": 0.8, "isotope": "17O", "quadrupole_coupling_size_MHz": 6.99, "highest_NQR_line_MHz": 1.91}, "O2": {"Vzz_1e21_V_per_m2": 13.3, "asymmetry": 0.9, "isotope": "17O", "quadrupole_coupling_size_MHz": 8.24, "highest_NQR_line_MHz": 2.21}, "O3": {"Vzz_1e21_V_per_m2": 10.2, "asymmetry": 1.0, "isotope": "17O", "quadrupole_coupling_size_MHz": 6.29, "highest_NQR_line_MHz": 1.66}, "O4": {"Vzz_1e21_V_per_m2": 13.1, "asymmetry": 0.78, "isotope": "17O", "quadrupole_coupling_size_MHz": 8.09, "highest_NQR_line_MHz": 2.22}}}, "ground_state": {"method": "r²SCAN", "program": "dft", "energy_above_hull_meV_per_atom": 0, "magnetic_order": "none"}, "notes_on_the_results": {"notes": ["By Löwdin's projections, Bi's p orbital along the axis of Vzz holds 0.55 electrons, and the two across it 0.56 each on average. These counts move charge from anions to cations, so they compare only between sites with like neighbours, and to about 0.03 electron. In our tests an imbalance of under 0.2 electron followed the gradient poorly.", "Where the asymmetry is near 1, Vzz's sign and axis say little.", "The remaining notes are on the crystal's structure and ground state.", "The ground state's band edges weren't searched for again with spin–orbit coupling, so its gap with that may be too wide.", "At its size, the gap in r²SCAN is typically 20 to 40% too narrow, by our tests, and can be under half the real one."]}, "run_times": {"this_property": ["r²SCAN single point with electric field gradients (40 atoms, 90 k-points, 800 eV cutoff): 36 s on 16 vCPUs (AMD EPYC).", "r²SCAN single point (40 atoms, 90 k-points): 21 s on 16 vCPUs (AMD EPYC).", "Together these used 15 vCPU-minutes."]}}